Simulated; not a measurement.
{"material": "amorphous Tm₀.₉Ga₀.₁O₁.₅ on GaN", "family": "amorphous insulators on GaN and silicon carbide", "design": {"channel": "GaN", "host": "Tm", "guest": "Ga", "share": 0.1, "nitrogen": 0}, "what": "band alignment of amorphous Tm₀.₉Ga₀.₁O₁.₅ on GaN(0001)", "method": "The line-up is the mean of 10 stacks in r²SCAN, and the insulator's edges are the median of 6 vibrating cells in dielectric-dependent PBE0. All were quenched with the learned potential PET-MAD. The channel's edges are HSE06's, with spin–orbit coupling. The code is our DFT code, but for the channel's lattice and spin–orbit shift and the permittivity, which are VASP's. The interfaces are abrupt, with no interlayer. A stack has a gap if r²SCAN gives it over 0.3 eV at its one k-point. The others are averaged in, and the barriers are unsound if they are the majority. The optical permittivity is from r²SCAN in VASP.", "check_against_measurements": {"summary": "Barriers for holes were compared with 18 photoemission values from three groups, mostly of simple oxides on GaN. A change of insulator within one group's values was 0.63 eV off, against 1.03 eV for predicting no change, but among the metal oxides alone it was hardly better than predicting no change. Barriers for electrons failed the same check (1.6 eV off, no better than no change), and oxynitrides, the interface's own dipole and the other properties are unchecked.", "properties": {"barrier for holes": {"bar": "missed, with an error in a change of 0.63 eV, where 0.5 was allowed and predicting no change gives 1.03", "least_change_taken_as_resolved": "0.65 eV"}}, "failed": {"barrier for electrons": "an error in a change of 1.63 eV, against a bar of 0.50 and 1.60 for predicting no change"}}, "known_limit": "Against 12 measured cases on GaN and SiC, ten of this method's conduction edges were within about 0.8 eV, as often high as low. MgO's was about 3 eV too low, and that of an oxide of Al and Ti 1.5 eV too high. So a change in the barrier for electrons between insulators was no better than predicting none. Where our DFT code holds a lanthanide's 4f shell in the core, it uses pslibrary's PAW files with an added f projector. That projector was set by agreement with VASP, so a repeat in VASP isn't wholly independent.", "caveats": ["The learned potential treated Tm as Lu. DFT has Tm with its 4f shell in the core, so the edges leave out any 4f levels.", "By our own rule, a cell is partly crystallised if its cations' strongest Bragg peak is over half a perfect crystal's. Glassy ones have 0.15 to 0.4 of it, and some lie between.", "The hybrid's gaps of these glasses can miss those of real films by about 2 eV either way. Silica's is 9.9 eV against a measured 8.9 (Afanas'ev and Stesmans, 2000), and MgO's barriers on GaN are 2.3 eV for holes and 0.1 for electrons, against a measured 1.2 and 2.8 (Supardan and colleagues, 2019)."], "percent_of_stacks_with_a_gap": 100.0, "channel_gap_ev": 3.154, "values": {"electron_barrier_ev": 1.216, "hole_barrier_ev": 1.292, "insulator_gap_ev": 5.662, "density_g_cm3": 8.607, "optical_permittivity": 3.689}, "standard_errors_of_sampling": {"electron_barrier_ev": 0.126, "hole_barrier_ev": 0.091, "insulator_gap_ev": 0.108, "density_g_cm3": 0.06, "optical_permittivity": 0.017}, "partly_crystallised_but_counted_with_the_rest": {"stacks": "4 of 10", "cells_of_the_glass": "0 of 6"}, "definitions": "The barrier for holes is the channel's valence edge less the insulator's, and that for electrons is the insulator's conduction edge less the channel's. By our own rule, the glass's valence edge passes over one filled level for every 20 anions, which in oxides usually puts it 0.2 to 0.7 eV under the highest, and with nitrogen can put it further. Its conduction edge passes over up to as many empty levels that are spread over fewer than ten atoms.", "run_times": ["r²SCAN and HSE06 on the channel's crystal in our DFT code (4 atoms): 11 s on 16 vCPUs (Intel Xeon).", "melt, quench and vibrations of the glass with PET-MAD, 6 runs (100 atoms): 1,895 to 3,968 s each on 4 vCPUs (AMD EPYC).", "r²SCAN relaxation of the glass in our DFT code, 6 runs (100 atoms): 242 to 997 s each on 16 vCPUs (AMD EPYC, Intel Xeon).", "levels of the glass in our DFT code, once with HSE06 and twice with dielectric-dependent PBE0, 6 runs (100 atoms): 244 to 625 s each on 16 vCPUs (AMD EPYC, Intel Xeon).", "melt and quench of the insulator on the channel with PET-MAD, 10 runs (282 atoms): 1,004 to 2,566 s each on 16 vCPUs (AMD EPYC, Intel Xeon).", "r²SCAN relaxation of the stack in our DFT code, 10 runs (372 atoms): 448 to 1,087 s each on 16 vCPUs (AMD EPYC, Intel Xeon)."]}